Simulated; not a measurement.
{"formula": "Pb5MnS6", "space_group": "C2/m", "property": "relaxed structure and formation energy", "method": {"name": "r²SCAN+rVV10", "program": "dft"}, "notes": ["A learned potential took the relaxation's first steps, and DFT finished it. No distortion of lower symmetry was looked for, except any that an order of spins or orbitals brings, so the crystal may be unstable against one.", "The values with spin–orbit coupling rest on a further run, with no atom moved and the spins started along c. All the others leave it out. In our tests on four compounds of Pb, formation energies lay 0.12 eV per atom below measured enthalpies on average without the coupling, and 0.03 below with it.", "The hull is built from a list of measured and predicted phases of these elements, in the same method. Most of those were relaxed by a learned potential and then loosely by DFT, which in a few left the potential's cell as it was.", "In our tests the cohesive energies of 22 transition metals missed by 0.4 eV per atom on average, and a compound carries its elements' errors in proportion.", "Without spin–orbit coupling, which lowers free atoms of Tl, Pb, Bi and Po, the cohesive energy is too high.", "A label such as Pb1 counts that element's sites, in the structure's order.", "Our list of phases has no other structure of this formula, so none was compared.", "Its gap is called direct or indirect in the zone of the magnetic cell, which is twice as large as the crystal's primitive cell and folds its bands.", "Without spin–orbit coupling, the gap in r²SCAN+rVV10 of a compound of Pb, Bi or Po can be far wider than the real one, as it is in PbTe and Bi₂Te₃.", "With spin–orbit coupling a gap in r²SCAN+rVV10 is usually too narrow, so it needn't be nearer the real one than the gap without.", "r²SCAN+rVV10 can choose the wrong magnetic order, or give one to a crystal that really has none."], "structure": {"cell": {"a": 7.169, "b": 12.27, "c": 7.14, "beta": 109.36}, "sites": [["Pb", "2a", 0, 0, 0], ["Pb", "4g", 0, 0.3345, 0], ["Pb", "4h", 0, 0.1689, 0.5], ["Mn", "2d", 0, 0.5, 0.5], ["S", "4i", 0.2722, 0, 0.7482], ["S", "8j", 0.2253, 0.3491, 0.7259]], "relaxed_in": "r²SCAN+rVV10", "before_relaxation": {"source": "a calculated one from the Alexandria database", "space_group": "C2/m", "cell": {"a": 7.228, "b": 12.387, "c": 7.198, "beta": 109.43}, "sites": [["Pb", "2a", 0, 0, 0], ["Pb", "4g", 0, 0.3354, 0], ["Pb", "4h", 0, 0.1694, 0.5], ["Mn", "2d", 0, 0.5, 0.5], ["S", "4i", 0.2723, 0, 0.7467], ["S", "8j", 0.2233, 0.3507, 0.7241]]}}, "values": {"formation_energy_eV_per_atom": -0.708, "energy_above_hull_meV_per_atom": 35, "cohesive_energy_eV_per_atom": 3.83, "band_gap_eV": 1.1, "gap_is_direct": false, "least_direct_gap_eV": 1.23, "density_g_per_cm3": 7.19, "volume_Å3_per_atom": 24.69, "magnetic_order": "antiferromagnetic", "kind_of_order_is_decided_in_this_method": true, "net_moment_μB_per_formula_unit": 0.0, "formation_energy_with_spin_orbit_eV_per_atom": -0.611, "band_gap_with_spin_orbit_eV": 0.7, "dimensions_of_bonding": 3, "is_polar": false, "nearest_neighbours_Å": {"Mn–S": 2.63, "Pb–S": 2.84}, "neighbours": {"Pb1": "6 S (4 at 2.93 and 2 at 3.06 Å) [PbS₆ octahedron, angles 78 to 102°]", "Pb2": "6 S (2 at 2.84, 2 at 2.93 and 2 at 3.20 Å) [PbS₆ octahedron, uneven bonds, angles 82 to 95°]", "Pb3": "6 S (2 at 2.89, 2 at 2.94 and 2 at 2.99 Å) [PbS₆ octahedron, angles 80 to 96°]", "Mn": "6 S (4 at 2.63 and 2 at 2.78 Å) [MnS₆ octahedron]", "S1": "1 Mn at 2.78 Å and 5 Pb (2 at 2.84, 2 at 2.99 and 1 at 3.06 Å)", "S2": "1 Mn at 2.63 Å and 5 Pb at 2.89 to 3.20 Å"}, "lowest_mixture_of_other_formulas": [{"formula": "PbS", "space_group": "Fm-3m", "share_of_atoms": 0.833, "formation_energy_eV_per_atom": -0.671, "structure_is_from": "the Materials Project"}, {"formula": "MnS", "space_group": "F-43m", "share_of_atoms": 0.167, "formation_energy_eV_per_atom": -1.103, "structure_is_from": "the Materials Project"}], "energy_above_that_mixture_meV_per_atom": 35}, "notes_on_the_results": {"notes": ["Through their 6 S, Pb1 and Pb2 each share edges with 10 Pb and 2 Mn, and corners with 4 Pb (Pb–S–Pb 169 to 174°) and 2 Mn. Through its 6 S, Pb3 shares edges with 9 Pb and 3 Mn, and corners with 6 Pb (Pb–S–Pb 169 to 174°). Through its 6 S, Mn shares edges with 12 Pb, and corners with 6 Pb.", "The formation energy is relative to fcc Pb, antiferromagnetic δ-Mn (lower in r²SCAN+rVV10 than its usual form) and orthorhombic S₈.", "The MnS in the mixture lies 13 meV per atom below its usual form, which is in space group Fm-3m (COD 9008675)."], "on_the_method": {"known_error": "On compounds with a large volume per atom in our tests, it missed measured formation enthalpies by 0.06 eV per atom and volumes by 1.7% on average. Its competing phases and elements may have used any of our builds. Put on one zero, their energies agreed within 0.13 meV per atom in nine of ten, but about one magnetic run in fifty ended in another state."}}, "run_times": {"relaxation_and_ground_state": ["The learned potential PET-OMat, first guess at the structure, which DFT may not use (12 atoms): 11 s on 4 vCPUs (AMD EPYC).", "r²SCAN+rVV10 single point, 4 runs (12 atoms, spin-polarised): from 11 s (36 k-points, light settings) to 17 s (32 k-points) on 4 vCPUs (Intel Xeon), summing to 54 s.", "r²SCAN+rVV10 single point, 9 runs (spin-polarised): from 6 s (24 atoms, 18 k-points, light settings) to 23 s (24 atoms, 81 k-points) on 16 vCPUs, summing to 2.1 min.", "r²SCAN+rVV10 relaxation (12 atoms, 4×4×4 k-mesh, spin-polarised, 5 steps): 13 s on 16 vCPUs (Intel Xeon).", "r²SCAN+rVV10 single point with band energies, 4 runs (24 atoms, spin-polarised): from 17 s (12 k-points, bands at 9 k-points) to 1.8 min (81 k-points, bands at 67 k-points) on 16 vCPUs (Intel Xeon), summing to 4.1 min.", "r²SCAN+rVV10+SOC single point with band energies, 2 runs (24 atoms, 12 k-points): 47 s (bands at 9 k-points) and 89 s (with a search for the band edges over many further k-points) on 16 vCPUs (Intel Xeon).", "Together these used 2.4 vCPU-hours."]}}